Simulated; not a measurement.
{"defect": "interstitial O", "place": "1.7 Å into the Si₀.₇₅Ge₀.₂₅ from interface 1, strained Si₀.₇₅Ge₀.₂₅(001) under SiO₂", "stack": "SiO₂ on strained Si₀.₇₅Ge₀.₂₅(001)", "series": ["interstitial O in a stack of SiO₂ on strained Si₀.₇₅Ge₀.₂₅(001), by its depth at interface 1, strained Si₀.₇₅Ge₀.₂₅(001) under SiO₂"], "model": "The clean cell has 208 atoms and is 10.9 × 10.9 Å in the plane. It repeats 18 Å of Si₀.₇₅Ge₀.₂₅ and 12 Å of amorphous SiO₂, with no vacuum. In the plane the Si₀.₇₅Ge₀.₂₅ has r²SCAN's lattice constant of Si (a = 5.444 Å). The alloy is ordered, but its atoms that bond to the film's anions are all Si, and so are those that bear H. Its band edges are those of a 16-atom cell of another order, which in r²SCAN lay within 0.06 eV (about 10% of the gap) of the mean of six random 64-atom ones. The film is one small, fully bonded network of about 2.2 g/cm³, which stands in for the glass. The channel's atoms with one, two and three bonds to O number 2, 5 and 2 at interface 1, and 2, 5 and 0 at interface 2. The cell has the bonds of a model of SiO₂ on Si(001). That is one of 48 networks that were annealed by switching bonds under a model of springs, with six H atoms on chosen sorts of site. The learned potential PET-MAD relaxed the lowest, and r²SCAN chose among eight for a low energy, a clean gap, a small field in the channel and a usual density. The cell was aged until 47 anneals and pushes with PET-MAD proposed nothing that r²SCAN put 0.01 eV lower. r²SCAN then relaxed its atoms and its period. A real interface has many local structures, and this is only one. The disorder of so small a cell leaves a built-in field of about 0.5 V/nm in the film, in HSE06, which shifts its levels with depth. The alloy's order has two planes of pure Si and two of half Ge in turn, which a trend with depth will follow. The three planes beside interface 2 have no Ge.", "method": "Plane-wave PAW DFT in our DFT code, with waves that fade out about a cutoff of 510 eV and end at 561, the one k-point (¼, ¼, ¼) and 0.01 eV of Gaussian smearing. The meta-GGA r²SCAN and the screened hybrid HSE06 each relaxed all the atoms, at a fixed lattice. The learned potential PET-MAD, which knows no charge, relaxed 76 starts near this site and proposed 25 forms. Rough neutral single points, and then the relaxed states' orbitals, suggested which charges could be stable with the Fermi level between about -1.6 and 2.5 eV on HSE06's scale below. No charge past ±4 was tried, nor past ±2 in a cell that differs from the clean one only by an O atom or an added H. r²SCAN relaxed the likeliest forms, and some that were built by rule, with the charge +2, +1 or 0. In each charge that it held, it also relaxed any new form among the lowest two that another learned potential found from those forms and 32 or more distortions. That search had two rounds, whose starts and forms are counted together, repeats included. The second had more and other distortions, and handed up to twice as many forms to r²SCAN. HSE06 relaxed the lowest of them and further starts, with the charge +2, +1 or 0. Each charge's lowest state was then solved again, in every functional, with a free spin and a search for lower electronic states. A charge counts only if it stays at the defect. Its periodic images are removed by this study's own solution of Komsa and Pasquarello's model, with a Gaussian charge and a fitted dipole between layers of calculated permittivity, lined up at the far atoms. As a check, HSE06 relaxed each state again in a cell of twice the area, without that search. A layer's band edges are calculated apart, in the same functional on a k-mesh, and lined up by the potential at its inner atoms. They are the bulk material's, and lack a thin layer's confinement, though a monolayer's are those of the lone sheet. A crystal's have r²SCAN's shift from spin–orbit coupling, which nothing else has, and a glass's lie in the tails of its bands. No energy has vibrations or temperature.", "known_errors": "Against 10 measured levels of dangling bonds at Si and SiC under SiO₂, HSE06 was 0.58 eV off on average (28% of the gap). That failed our check, as it did no better between like cases than predicting no change. On Si its +1/0 levels were on average 0.31 eV too low (28%), and its 0/−1 levels 0.13 eV too high (12%). On SiC those of a C adatom over a second-layer C, which may not be the measured centre, were 2.01 eV too high (62%). Against 46 measured levels of main-group defects in bulk crystals, placed in the middle of such stacks' channels, HSE06 gave a value for 43, and was 0.13 eV off on average (7% of the gap). That missed our marks, but beat predicting no change between like cases. Against 24 measured levels of transition metals placed likewise, HSE06 was 0.18 eV off on average (13% of the gap). That passed our check. Against 9 measured levels in insulators, which are less surely assigned, HSE06 gave a value for 7, and was 0.54 eV off on average (8% of the insulator's calculated gap), mostly too low. That missed our marks, but beat predicting no change between like cases. Against 36 measured valence offsets at insulators, HSE06 was 0.73 eV off on average (36% of their size), mostly too low. That missed our marks, but beat predicting no change between like cases. HSE06's isotropic hyperfine couplings were a median of 22% from 9 measured ones. That missed our marks, but beat predicting no change between like cases. A 4×4 k-mesh moved r²SCAN's formation energies of seven defects by up to 0.03 eV (about 1%) in a stack on Si that is 12 Å wide, and a Si vacancy's by 0.18 eV (about 5%) in one of 11 Å. The search for forms had one round unless the method says two, and it can miss a lower one, above all in a glass. After one round, a harder search put some charge over 0.1 eV lower in r²SCAN in 18 of 70 random defects, by 0.55 eV on average (19% of those formation energies) and up to 1.3. After two, a third round did so in 8 of 50 others, by 0.47 eV on average (23% of those formation energies) and up to 1.0. A state with fewer than two unpaired electrons had our DFT code's light search for lower electronic states, and its standard one lowered none of 180 such states. In 139 defects, VASP's r²SCAN levels on the same structures differed by 0.02 eV on average (0.8% of the first layer's HSE06 gap).", "notes": ["In HSE06's charge +1 the defect's rebonding has left Ge95 short of a bond, about 5 Å away and 2.3 Å into the Si₀.₇₅Ge₀.₂₅ from interface 1, strained Si₀.₇₅Ge₀.₂₅(001) under SiO₂. In charge +1 an unpaired electron is centred there. A carrier on such an atom counts as staying at the defect, but the place given and the model of the images don't follow it there. ", "At a level outside the gap of Si₀.₇₅Ge₀.₂₅, one of the two charges would in time give its carrier to those bands. It stays at the defect here, since this thin cell's gap is wider or its own atoms hold it."], "conventions": "Edges, levels and orbitals count from each functional's own valence edge of Si₀.₇₅Ge₀.₂₅, where that layer comes nearest to the defect. A formation energy has the Fermi level there, and exchanges atoms with O₂ molecules. Atoms keep their numbers in the clean stack. The near atoms' places count from the defect's centre, with z across the layers. Each is at its periodic image nearest that, so a bond may cross the cell's edge. An IAO charge is an atom's charge in our DFT code's intrinsic atomic orbitals. A distortion includes any shift of whole layers against each other, which so small a cell can exaggerate.", "band_edges_eV": {"HSE06": {"Si₀.₇₅Ge₀.₂₅": {"valence": 0.0, "conduction": 0.91}, "amorphous SiO₂": {"valence": -3.74, "conduction": 3.73}}, "HISS": {"Si₀.₇₅Ge₀.₂₅": {"valence": 0.0, "conduction": 1.17}, "amorphous SiO₂": {"valence": -4.26, "conduction": 4.28}}, "TASK": {"Si₀.₇₅Ge₀.₂₅": {"valence": 0.0, "conduction": 0.84}, "amorphous SiO₂": {"valence": -3.56, "conduction": 4.93}}, "r²SCAN": {"Si₀.₇₅Ge₀.₂₅": {"valence": 0.0, "conduction": 0.57}, "amorphous SiO₂": {"valence": -3.14, "conduction": 3.22}}, "G₀W₀ from HSE06, in the bulk crystal, on HSE06's scale, with no like correction to the defect's levels": {"known_error": "G₀W₀'s edges aren't shown to be better than the hybrids'. It has no vertex terms or vibrations, its gap of Si is 1.41 eV, or 26% over the 1.12 measured at room temperature, and a start from r²SCAN made seven crystals' gaps 6 to 15% narrower.", "Si₀.₇₅Ge₀.₂₅": {"valence": -0.55, "conduction": 0.63}}}, "lowest held charges as the Fermi level rises through the gap of Si₀.₇₅Ge₀.₂₅": {"HSE06": ["0"], "HISS": ["0"], "TASK": ["0"], "r²SCAN": ["0"]}, "charge_transition_levels": [{"charges": "+2/+1", "eV": {"HSE06": 0.16, "HISS": 0.35, "TASK": -0.32, "r²SCAN": -0.16}, "against Si₀.₇₅Ge₀.₂₅": {"in the gap": ["HSE06", "HISS"], "under the valence edge": ["TASK", "r²SCAN"]}, "in_HSE06": {"both_charges_can_be_the_lowest": false, "mass_weighted_distortion_angstrom_root_u": 9.2, "note": "The two charges differ in their bonds, so the distortion and any relaxation energy include that rebonding, which may have a barrier.", "from the edges of Si₀.₇₅Ge₀.₂₅, eV": {"over_valence": 0.16, "under_conduction": 0.75}, "from the edges of amorphous SiO₂, eV": {"over_valence": 3.9, "under_conduction": 3.57}, "eV in a cell of twice the area": 0.19}}, {"charges": "+2/0", "eV": {"HSE06": -0.59, "HISS": -0.44, "TASK": -1.09, "r²SCAN": -0.83}, "against Si₀.₇₅Ge₀.₂₅": {"under the valence edge": ["HSE06", "HISS", "TASK", "r²SCAN"]}, "in_HSE06": {"both_charges_can_be_the_lowest": true, "mass_weighted_distortion_angstrom_root_u": 14.5, "note": "The two charges differ in their bonds, so the distortion and any relaxation energy include that rebonding, which may have a barrier.", "from the edges of Si₀.₇₅Ge₀.₂₅, eV": {"over_valence": -0.59, "under_conduction": 1.5}, "from the edges of amorphous SiO₂, eV": {"over_valence": 3.15, "under_conduction": 4.32}, "eV in a cell of twice the area": -0.56}}, {"charges": "+1/0", "eV": {"HSE06": -1.34, "HISS": -1.23, "TASK": -1.86, "r²SCAN": -1.51}, "against Si₀.₇₅Ge₀.₂₅": {"under the valence edge": ["HSE06", "HISS", "TASK", "r²SCAN"]}, "in_HSE06": {"both_charges_can_be_the_lowest": false, "mass_weighted_distortion_angstrom_root_u": 8.4, "note": "The two charges differ in their bonds, so the distortion and any relaxation energy include that rebonding, which may have a barrier.", "from the edges of Si₀.₇₅Ge₀.₂₅, eV": {"over_valence": -1.34, "under_conduction": 2.25}, "from the edges of amorphous SiO₂, eV": {"over_valence": 2.4, "under_conduction": 5.07}, "at the fixed atoms of charge +1": {"vertical_level_eV": 0.21, "relaxation_energy_eV": 1.55}, "eV in a cell of twice the area": -1.32}}], "U = E(q+1) + E(q−1) − 2E(q), in eV, by q": {"+1": {"HSE06": -1.5, "HISS": -1.58, "TASK": -1.54, "r²SCAN": -1.35}}, "charge_states": [{"charge": "+2", "formation_energy_eV": {"HSE06": -3.11, "HISS": -3.74, "r²SCAN": -2.79}, "in_HSE06": {"net_spin_moment_mu_B": 0, "atoms": [{"atom": "O209", "bonds_angstrom": {"Si104": 1.681, "Si89": 1.814, "Si96": 1.847}, "bond_angles_degrees": [96.8, 122.2, 139.8], "iao_charge": -0.82}, {"atom": "Si96", "bonds_angstrom": {"O209": 1.847, "Si87": 2.344, "Si88": 2.346, "Ge103": 2.449}, "bond_angles_degrees": [97.4, 98.4, 108.7, 114.7, 116.3, 119.0], "iao_charge": 0.41, "iao_charge_in_the_clean_stack": -0.08}, {"atom": "Si104", "bonds_angstrom": {"O196": 1.569, "O144": 1.575, "O209": 1.681, "O107": 1.711}, "bond_angles_degrees": [85.5, 109.5, 110.0, 111.1, 117.9, 118.1], "iao_charge": 1.81, "iao_charge_in_the_clean_stack": 1.03}], "new_bonds_angstrom": {"Si89–O209": 1.81, "Si96–O209": 1.85, "Si104–O107": 1.71, "Si104–O209": 1.68}, "broken_bonds_angstrom": {"Si96–Si104": 3.09}, "largest_move_of_a_host_atom_angstrom": {"within 5 Å": 1.44, "beyond": 0.3}, "included_correction_for_periodic_images_eV": 0.22, "near_atoms_angstrom": {"O209": [-0.19, -0.13, -0.19], "Si104": [-0.13, 0.57, 1.33], "Si89": [0.97, 1.0, -1.0], "O107": [1.13, 1.53, 0.69], "Si96": [-1.45, -1.41, -0.64], "O196": [0.24, -0.52, 2.4], "O144": [-1.4, 1.46, 1.6], "Si83": [2.7, -0.15, -1.96], "Si88": [-0.05, -2.85, -1.85], "Si86": [-0.14, 2.69, -2.1], "Si87": [-2.86, -0.03, -1.9], "Si101": [-2.5, 2.53, 0.92], "Si131": [0.94, -1.89, 3.04], "Si97": [1.7, 3.13, 1.24], "Ge103": [-2.71, -2.31, 1.26], "Si75": [1.24, -1.46, -3.27], "Si78": [-1.49, 1.25, -3.34]}}, "change of HSE06's formation energy in a cell of twice the area, eV": 0.0}, {"charge": "+1", "formation_energy_eV": {"HSE06": -2.95, "HISS": -3.4, "r²SCAN": -2.95}, "in_HSE06": {"net_spin_moment_mu_B": 1, "atoms": [{"atom": "O209", "bonds_angstrom": {"Si104": 1.755, "Si89": 1.784, "Si96": 1.861}, "bond_angles_degrees": [98.9, 122.9, 136.9], "iao_charge": -0.82}, {"atom": "Ge95", "bonds_angstrom": {"Si98": 2.357, "Si84": 2.366, "Si85": 2.39}, "bond_angles_degrees": [99.0, 110.1, 110.9], "iao_charge": -0.23, "iao_charge_in_the_clean_stack": -0.18}, {"atom": "Si89", "bonds_angstrom": {"O107": 1.61, "O209": 1.784, "Si83": 2.324, "Si86": 2.327}, "bond_angles_degrees": [99.1, 109.4, 110.8, 111.4, 112.6, 112.8], "iao_charge": 0.97, "iao_charge_in_the_clean_stack": 0.47}, {"atom": "Si104", "bonds_angstrom": {"O196": 1.608, "O144": 1.613, "O209": 1.755, "Ge103": 2.386}, "bond_angles_degrees": [98.2, 103.1, 104.4, 107.9, 118.5, 121.1], "iao_charge": 1.42, "iao_charge_in_the_clean_stack": 1.03}, {"atom": "Ge103", "bonds_angstrom": {"Si105": 2.381, "Si104": 2.386, "Si125": 2.444, "Si96": 2.458}, "bond_angles_degrees": [69.2, 102.9, 104.1, 106.8, 126.1, 127.0], "iao_charge": -0.39, "iao_charge_in_the_clean_stack": -0.24}, {"atom": "Si96", "bonds_angstrom": {"O209": 1.861, "Si88": 2.341, "Si87": 2.344, "Ge103": 2.458}, "bond_angles_degrees": [92.9, 98.6, 101.9, 109.1, 119.0, 126.2], "iao_charge": 0.44, "iao_charge_in_the_clean_stack": -0.08}], "new_bonds_angstrom": {"Si89–O209": 1.78, "Si96–O209": 1.86, "Ge103–Si104": 2.39, "Si104–O209": 1.76}, "broken_bonds_angstrom": {"Si89–Si104": 3.11, "Ge95–Ge103": 3.37, "Si96–Si104": 2.75}, "largest_move_of_a_host_atom_angstrom": {"within 5 Å": 1.09, "beyond": 0.69}, "hirshfeld_spins": {"Ge95": 0.4}, "hyperfine_couplings_MHz": [{"atom": "Si104", "isotope": "Si-29", "isotropic": -152.4, "principal_values": [-166.9, -145.4, -145.0]}, {"atom": "Ge95", "isotope": "Ge-73", "isotropic": -113.0, "principal_values": [-156.8, -91.5, -90.8]}, {"atom": "Si96", "isotope": "Si-29", "isotropic": -105.2, "principal_values": [-116.8, -100.6, -98.1]}, {"atom": "Si98", "isotope": "Si-29", "isotropic": 17.9, "principal_values": [6.7, 22.9, 24.2]}], "localised_orbitals": [{"eV": 0.17, "spin": "down", "filling": 0.0, "share_on_the_near_atoms": 0.68, "largest_shares": {"Ge95": 0.33, "Si96": 0.06, "Si85": 0.05, "Si98": 0.05}}], "included_correction_for_periodic_images_eV": 0.05, "near_atoms_angstrom": {"O209": [-0.28, -0.2, -0.07], "Si89": [0.91, 0.93, -0.77], "Si104": [-0.87, -0.06, 1.58], "Si96": [-1.47, -1.48, -0.7], "O107": [1.46, 1.6, 0.58], "O196": [0.38, -0.5, 2.49], "O144": [-1.38, 1.47, 1.65], "Si83": [2.56, -0.2, -1.95], "Si86": [-0.17, 2.55, -2.06], "Ge103": [-2.42, -1.87, 1.53], "Si87": [-2.9, -0.07, -1.9], "Si88": [-0.05, -2.93, -1.87], "Si101": [-2.45, 2.53, 0.96], "Si97": [1.79, 3.07, 1.2], "Si131": [1.05, -1.88, 3.09], "Si75": [1.21, -1.53, -3.3], "Si78": [-1.52, 1.19, -3.35], "Si125": [-1.59, -3.41, 3.24], "Si105": [-4.41, -0.89, 2.4], "Ge95": [-4.01, -3.93, -0.61], "Si85": [-2.78, 5.34, -1.86], "Si84": [5.36, -2.76, -2.0], "Si98": [5.32, -5.0, 0.8]}}, "change of HSE06's formation energy in a cell of twice the area, eV": 0.03, "higher_forms_without_the_electronic_search": {"HSE06": [{"eV_higher": 0.32, "net_spin_moment_mu_B": 1, "new_bonds_angstrom": {"Si89–O209": 1.9, "Si96–O209": 1.78, "Si104–O107": 1.69, "Si104–O209": 1.65}, "broken_bonds_angstrom": {"Si89–Si104": 2.69, "Si96–Si104": 3.1}}], "r²SCAN": [{"eV_higher": 0.06, "net_spin_moment_mu_B": 1, "new_bonds_angstrom": {"Si96–O209": 1.68, "Si104–O107": 1.72, "Si104–O209": 1.6}, "broken_bonds_angstrom": {"Si89–Si104": 3.03, "Si96–Si104": 3.01}}, {"eV_higher": 0.36, "net_spin_moment_mu_B": 1, "new_bonds_angstrom": {"Si89–O209": 1.96, "Si96–O209": 1.77, "Si104–O107": 1.7, "Si104–O209": 1.65}, "broken_bonds_angstrom": {"Si89–Si104": 2.71, "Si96–Si104": 3.1}}]}}, {"charge": "0", "formation_energy_eV": {"HSE06": -4.29, "HISS": -4.63, "r²SCAN": -4.46}, "in_HSE06": {"net_spin_moment_mu_B": 0, "atoms": [{"atom": "O209", "bonds_angstrom": {"Si104": 1.64, "Si89": 1.651}, "bond_angles_degrees": [133.5], "iao_charge": -0.91}, {"atom": "Si89", "bonds_angstrom": {"O107": 1.616, "O209": 1.651, "Si83": 2.305, "Si86": 2.319}, "bond_angles_degrees": [106.8, 108.8, 109.0, 109.5, 110.1, 112.6], "iao_charge": 1.05, "iao_charge_in_the_clean_stack": 0.47}, {"atom": "Si104", "bonds_angstrom": {"O196": 1.63, "O144": 1.636, "O209": 1.64, "Ge103": 2.342}, "bond_angles_degrees": [103.6, 105.7, 105.7, 111.8, 114.0, 115.8], "iao_charge": 1.45, "iao_charge_in_the_clean_stack": 1.03}, {"atom": "Ge95", "bonds_angstrom": {"Si84": 2.368, "Si85": 2.377, "Si98": 2.379, "Si96": 2.417}, "bond_angles_degrees": [95.3, 102.3, 103.1, 107.2, 114.9, 134.3], "iao_charge": -0.23, "iao_charge_in_the_clean_stack": -0.18}, {"atom": "Ge103", "bonds_angstrom": {"Si104": 2.342, "Si105": 2.356, "Si96": 2.381, "Si125": 2.407}, "bond_angles_degrees": [91.1, 108.5, 109.6, 110.9, 114.8, 120.5], "iao_charge": -0.4, "iao_charge_in_the_clean_stack": -0.24}, {"atom": "Si96", "bonds_angstrom": {"Ge103": 2.381, "Si87": 2.399, "Si88": 2.4, "Ge95": 2.417}, "bond_angles_degrees": [99.8, 107.0, 107.6, 108.5, 109.4, 123.7], "iao_charge": 0.08, "iao_charge_in_the_clean_stack": -0.08}], "new_bonds_angstrom": {"Si89–O209": 1.65, "Ge95–Si96": 2.42, "Ge103–Si104": 2.34, "Si104–O209": 1.64}, "broken_bonds_angstrom": {"Si89–Si104": 3.02, "Ge95–Ge103": 3.67, "Si96–Si104": 3.37}, "largest_move_of_a_host_atom_angstrom": {"within 5 Å": 1.08, "beyond": 0.41}, "included_correction_for_periodic_images_eV": 0.0, "near_atoms_angstrom": {"O209": [0.0, 0.0, 0.0], "Si104": [-0.7, 0.0, 1.48], "Si89": [1.05, 1.02, -0.76], "O196": [0.47, -0.43, 2.53], "O144": [-1.32, 1.5, 1.68], "O107": [1.89, 1.83, 0.35], "Si96": [-2.17, -2.17, -0.64], "Si83": [2.58, -0.19, -1.99], "Si86": [-0.14, 2.53, -2.05], "Ge103": [-2.28, -1.71, 1.69], "Si88": [-0.19, -2.94, -1.75], "Si87": [-2.91, -0.2, -1.8], "Si101": [-2.39, 2.55, 0.98], "Si75": [1.13, -1.56, -3.21], "Si78": [-1.53, 1.1, -3.25], "Si131": [1.14, -1.81, 3.1], "Si97": [1.94, 3.21, 1.2], "Si125": [-1.51, -3.33, 3.29], "Si105": [-4.35, -0.86, 2.44], "Ge95": [-3.9, -3.85, -0.81], "Si85": [-2.77, 5.27, -1.94], "Si84": [5.31, -2.77, -2.09], "Si98": [-5.41, -4.85, 0.73]}}, "change of HSE06's formation energy in a cell of twice the area, eV": 0.05, "higher_forms_without_the_electronic_search": {"r²SCAN": [{"eV_higher": 0.27, "net_spin_moment_mu_B": 0, "new_bonds_angstrom": {"Si89–O209": 1.63, "Si104–O209": 1.61}, "broken_bonds_angstrom": {"Si89–Si104": 2.99}}, {"eV_higher": 1.09, "net_spin_moment_mu_B": 0, "new_bonds_angstrom": {"Si89–Si97": 2.35, "Si96–O209": 1.63, "Si104–O107": 1.6, "Si104–O209": 1.6}, "broken_bonds_angstrom": {"Si89–Si104": 2.85, "Si96–Si104": 2.99, "Si97–O107": 2.71}}, {"eV_higher": 2.1, "net_spin_moment_mu_B": 0, "new_bonds_angstrom": {"Si96–O209": 1.66, "Si104–O107": 1.7, "Si104–O209": 1.59}, "broken_bonds_angstrom": {"Si89–Si104": 2.85, "Si96–Si104": 3.07}}]}}], "to_add_to_HSE06's_formation_energies_eV": {"with O from amorphous SiO₂ that is in equilibrium with the element Si": 4.29}, "agreement_of_the_functionals": {"formation_energies_of_one_sign": "3 of 3"}, "run_times": ["r²SCAN relaxation in our DFT code, 20 runs (208 to 209 atoms): 37 to 274 s each on 16 vCPUs (AMD EPYC, AMD EPYC 9755, Intel Xeon).", "search of the defect's forms with the learned potential PET-MAD, 2 runs (209 atoms): 337 to 399 s each on 16 vCPUs (AMD EPYC).", "r²SCAN single point with a search for lower states in our DFT code, 5 runs (208 to 209 atoms): 97 to 267 s each on 16 vCPUs (AMD EPYC, Intel Xeon, Intel Xeon 6975P-C).", "r²SCAN rough single points on the proposed forms in our DFT code, 7 runs (209 atoms): 18 to 186 s each on 16 vCPUs (AMD EPYC, Intel Xeon, Intel Xeon 6975P-C, Intel Xeon Platinum 8259CL, Intel Xeon Platinum 8488C).", "relaxations with a learned potential, and not DFT, 4 runs (209 atoms): 6 to 13 s each on one shared H100.", "HSE06 relaxation in our DFT code, 6 runs (208 to 209 atoms): 204 to 1,110 s each on 16 vCPUs (AMD EPYC, Intel Xeon).", "HSE06 single point with a search for lower states in our DFT code (208 atoms): 34 s on one H100.", "HSE06 single point with a search for lower states in our DFT code, 4 runs (209 atoms): 400 to 1,154 s each on 32 vCPUs (AMD EPYC, AMD EPYC 9755, Intel Xeon).", "HISS single point with a search for lower states in our DFT code, 3 runs (209 atoms): 474 to 894 s each on 32 vCPUs (AMD EPYC, Intel Xeon).", "HISS single point with a search for lower states in our DFT code (208 atoms): 58 s on one H200.", "TASK single point with a search for lower states in our DFT code, 4 runs (208 to 209 atoms): 91 to 445 s each on 16 vCPUs (AMD EPYC, Intel Xeon).", "HSE06 relaxation in our DFT code (416 atoms): 40 s on one H200.", "HSE06 relaxation in our DFT code, 2 runs (417 atoms): 717 to 1,332 s each on 32 vCPUs (AMD EPYC, Intel Xeon).", "HSE06 relaxation in our DFT code (417 atoms): 66 s on one H100."]}